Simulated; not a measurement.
{"formula": "Pd6In5Sn", "space_group": "Cmmm", "property": "optical response and colour of a metal", "method": {"name": "r²SCAN", "program": "dft", "known_error": "In our tests on 21 metals, its reflectance near 633 nm missed the measured one by 4 percentage points in the median, but by 19 to 28 in copper, TiN and AuAl₂, and in an earlier test by 38 in VN."}, "notes": ["The spectrum is that of independent particles, without local fields or spin–orbit coupling. The free electrons' damping isn't calculated, but taken as 0.1 eV. The transitions between bands are smeared by 0.1 eV, and their lifetimes, which would smooth peaks and dips, are left out.", "A reflectance is a flat surface's at normal incidence, and the colour is that of its mirror reflection in daylight. They and ε are means over polarisations. The film is free-standing and has that mean ε, and the sunlight is AM1.5G. The sphere is far smaller than the wavelength, and a value for a range is a mean over photon energy.", "The lowest plasmon is taken as the first energy at which ε₁ rises through zero with an ε₂ under 2, or under 5 if that zero is sharp. The strongest peak of energy loss can lie far higher. Over 8 eV ε₁ often grazes zero, so the plasmon can be many eV wide, and another zero could have counted. Its energy hasn't been tested against measurement."], "values": {"unscreened_plasma_energy_of_free_electrons_eV": 6.67, "least_unscreened_plasma_energy_over_polarisations_eV": 6.56, "polarisation_of_plasmon_and_onset": "none, as they are those of the mean ε", "lowest_plasmon_eV": 11.56, "interband_onset_eV": null, "reflectance_percent": {"450 nm": 46, "550 nm": 54, "633 nm": 58, "650 nm": 60}, "permittivity_at_633_nm": {"ε1": -6.2, "ε2": 11}, "interband_ε2": {"0.5 eV": 47, "0.75 eV": 17, "1 eV": 15, "1.25 eV": 13, "1.5 eV": 9.1, "2 eV": 10, "3 eV": 8.8, "5 eV": 7.5}, "plasmonic_quality_−ε1/ε2_at_633_nm": 0.57, "colour_CIELAB": {"L*": 79, "a*": 1, "b*": 7, "C*": 7}, "sunlight_absorbed_by_an_opaque_piece_percent": 31, "daylight_through_a_10_nm_film_percent": 37, "width_of_hyperbolic_range_eV": 0.0, "absorption_of_a_small_sphere_in_water_um2_per_um3": {"400 to 700 nm": 26, "700 to 1350 nm": 4.9}, "mean_interband_ε2_from_800_to_2500_nm": 17}, "structure": {"cell": {"a": 4.629, "b": 13.879, "c": 6.578}, "sites": [["Pd", "4k", 0, 0, 0.2511], ["Pd", "8n", 0, 0.3345, 0.2499], ["In", "2b", 0.5, 0, 0], ["In", "4i", 0, 0.1672, 0], ["In", "4j", 0, 0.1684, 0.5], ["Sn", "2c", 0.5, 0, 0.5]], "relaxed_in": "r²SCAN", "starting_structure": "a calculated one from the Alexandria database"}, "ground_state": {"method": "r²SCAN", "program": "dft", "energy_above_hull_meV_per_atom": 35, "magnetic_order": "none"}, "notes_on_the_results": {"notes": ["The free electrons' plasma energy is 6.67 eV (6.8 along a, 6.6 along b and 6.6 along c). The mean ε₁ first rises through zero at 3.76 eV, but with an ε₂ of 6.6 that is too damped to count as a plasmon. The lowest zero that is sharp, or has little loss, is the plasmon at 11.56 eV.", "Up to 8 eV, the mean ε₂ of the transitions between bands has a local peak of 8.7 at 5.8 eV. It is already over 1 at 0.3 eV, the lowest energy that is looked at, so no onset is given. A clear window, in which it stays under 1 just above the plasmon, is looked for only where the plasmon lies under 5 eV.", "At 633 nm, depending on the polarisation, it reflects 58% along a, 60% along b and 58% along c, a contrast of 2 points.", "Between 0.5 and 5 eV, a small sphere of it in water absorbs with its most prominent peak at 3.80 eV, where its cross-section for each volume is 47 μm² per μm³ and ε is 0.10 + 6.5i. The sphere's plasmon needs ε₁ near −3.5 and a small ε₂."]}, "run_times": {"this_property": ["r²SCAN single point with independent-particle optics (12 atoms, 320 k-points, 80-point k-mesh for the optics, 189 bands, k·p interpolation between the k-points): 5.4 min on 4 vCPUs (Intel Xeon)."]}}